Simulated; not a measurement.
{"formula": "CoTeSe2", "space_group": "P2_1/m", "property": "phonon spectrum", "method": {"name": "harmonic phonons by finite displacements in r²SCAN+rVV10", "program": "The DFT code for the forces and phonopy 4.13 for the interpolation, with our own scripts for the force constants and sums", "known_error": "In our tests on crystals that r²SCAN makes metals without moments, the entropy at 298 K was typically 2% from the measured one and at worst 13% too low (13 crystals), the highest optical frequency at Γ, without any longitudinal shift, typically 4% and at worst 14% (14), and the zone's boundary wasn't tested."}, "notes": ["The force constants are from frozen waves at 8 distinct wavevectors, on a superlattice that is at least 7 Å across. The softest waves were calculated again with more k-points. One further wave was calculated apart, and the interpolation doesn't use it.", "The electrons are smeared by 0.15 eV, which weakens any anomaly that comes from the Fermi surface.", "The sums over the modes are given whether or not the crystal survives to each temperature, and leave out anharmonicity, thermal expansion and the electrons' part.", "The k-points can move a metal's low modes far: in our tests a denser mesh raised one by half in one metal, and made a large imaginary one real in another.", "An instability that the Fermi surface causes between the calculated wavevectors could be missed, as could a weak one to a uniform strain.", "The Debye temperature is that of a Debye spectrum with the same mean frequency, and can lie far from the usual one, which rests on the sound waves.", "A negative frequency is an imaginary one.", "Wavevectors q are in the reciprocal axes of the conventional cell.", "The values leave out spin–orbit coupling."], "caution": "Some of these results are doubtful; see the notes after them.", "structure": {"cell": {"a": 5.817, "b": 3.625, "c": 8.685, "beta": 97.08}, "sites": [["Co", "2e", 0.238, 0.25, 0.0088], ["Te", "2e", 0.3583, 0.25, 0.564], ["Se", "2e", 0.6217, 0.25, 0.1324], ["Se", "2e", 0.8854, 0.25, 0.8454]], "relaxed_in": "r²SCAN+rVV10", "starting_structure": "a calculated one from the Alexandria database"}, "values": {"has_imaginary_modes": null, "highest_frequency_cm-1": 269, "optical_frequencies_at_gamma_cm-1": [43, 43, 59, 70, 95, 113, 142, 147, 148, 148, 156, 173, 190, 194, 199, 245, 248, 250, 255, 262, 266], "frequencies_at_zone_boundary_cm-1": {"q = (1/2, 0, 0)": [6, 31, 41, 43, 54, 72, 72, 74, 95, 123, 142, 143, 155, 174, 174, 188, 192, 200, 228, 236, 249, 251, 254, 264], "q = (0, 0, 1/2)": [19, 24, 33, 34, 37, 54, 67, 95, 112, 139, 146, 148, 150, 155, 171, 188, 190, 202, 244, 244, 251, 256, 264, 266], "q = (1/2, 0, 1/2)": [22, 22, 33, 50, 55, 69, 74, 75, 90, 125, 138, 148, 157, 171, 174, 188, 195, 196, 231, 237, 247, 252, 252, 264], "q = (0, 1/2, 1/2)": [28, 28, 69, 69, 89, 89, 114, 114, 139, 139, 155, 155, 161, 161, 180, 180, 189, 189, 222, 222, 237, 237, 244, 244], "q = (0, 1/2, 0)": [28, 28, 78, 78, 86, 86, 116, 116, 136, 136, 152, 152, 167, 167, 179, 179, 188, 188, 222, 222, 238, 238, 245, 245], "q = (1/2, 1/2, 1/2)": [33, 33, 68, 68, 101, 101, 110, 110, 147, 147, 152, 152, 158, 158, 167, 167, 199, 199, 222, 222, 239, 239, 263, 263], "q = (1/2, 1/2, 0)": [33, 33, 78, 78, 96, 96, 113, 113, 147, 147, 152, 152, 159, 159, 168, 168, 196, 196, 223, 223, 240, 240, 263, 263]}, "dispersion_cm-1": {"(ζ, 0, 0)": {"ζ = 0": [0, 0, 0, 43, 43, 59, 70, 95, 113, 142, 147, 148, 148, 156, 173, 190, 194, 199, 245, 248, 250, 255, 262, 266], "ζ = 1/8*": [-4, 10, 22, 43, 45, 59, 69, 92, 110, 141, 142, 146, 151, 159, 176, 189, 195, 198, 243, 245, 252, 254, 259, 267], "ζ = 1/4": [7, 22, 31, 43, 54, 64, 72, 85, 101, 134, 141, 145, 152, 164, 179, 187, 194, 198, 238, 241, 252, 253, 257, 265], "ζ = 3/8*": [-2, 30, 37, 42, 54, 65, 78, 85, 87, 128, 141, 144, 154, 170, 177, 188, 193, 199, 232, 237, 250, 252, 254, 265], "ζ = 1/2": [6, 31, 41, 43, 54, 72, 72, 74, 95, 123, 142, 143, 155, 174, 174, 188, 192, 200, 228, 236, 249, 251, 254, 264]}, "(0, ζ, 0)": {"ζ = 0": [0, 0, 0, 43, 43, 59, 70, 95, 113, 142, 147, 148, 148, 156, 173, 190, 194, 199, 245, 248, 250, 255, 262, 266], "ζ = 1/8*": [-18, 26, 42, 47, 55, 61, 69, 107, 117, 143, 146, 149, 153, 158, 169, 188, 190, 197, 241, 248, 248, 252, 259, 263], "ζ = 1/4": [20, 42, 47, 53, 68, 81, 84, 121, 123, 141, 146, 153, 163, 165, 165, 174, 189, 196, 227, 231, 237, 246, 255, 258], "ζ = 3/8*": [8, 39, 54, 65, 87, 97, 113, 123, 135, 136, 150, 152, 166, 168, 173, 174, 185, 189, 223, 230, 240, 241, 247, 249], "ζ = 1/2": [28, 28, 78, 78, 86, 86, 116, 116, 136, 136, 152, 152, 167, 167, 179, 179, 188, 188, 222, 222, 238, 238, 245, 245]}, "(0, 0, ζ)": {"ζ = 0": [0, 0, 0, 43, 43, 59, 70, 95, 113, 142, 147, 148, 148, 156, 173, 190, 194, 199, 245, 248, 250, 255, 262, 266], "ζ = 1/8*": [6, 7, 11, 42, 42, 59, 69, 95, 113, 141, 146, 148, 149, 156, 173, 190, 193, 200, 245, 248, 250, 255, 262, 266], "ζ = 1/4*": [12, 14, 22, 39, 39, 59, 68, 95, 112, 140, 146, 148, 149, 155, 172, 189, 192, 201, 245, 246, 251, 256, 263, 266], "ζ = 3/8*": [17, 20, 31, 36, 37, 56, 67, 95, 112, 140, 146, 148, 150, 155, 171, 189, 191, 202, 244, 245, 251, 256, 263, 266], "ζ = 1/2": [19, 24, 33, 34, 37, 54, 67, 95, 112, 139, 146, 148, 150, 155, 171, 188, 190, 202, 244, 244, 251, 256, 264, 266]}}, "density_of_states": {"bin_width_cm-1": 20, "percent_of_modes": [1, 6, 7, 7, 6, 6, 6, 13, 11, 10, 0, 9, 13, 3]}, "mean_frequency_cm-1": 150, "mean_frequency_by_element_cm-1": {"Co": 205, "Te": 89, "Se": 153}, "debye_temperature_of_the_mean_frequency_K": 288, "widest_gap_cm-1": 18, "branch_groups": [{"branches": 18, "range_cm-1": [0, 202], "kinetic_energy_percent": {"Se": 57, "Te": 33}}, {"branches": 6, "range_cm-1": [220, 269], "kinetic_energy_percent": {"Co": 72, "Se": 28}}], "zero_point_energy_meV_per_atom": 27.9, "vibrational_free_energy_meV_per_atom": {"50 K": 27, "100 K": 21, "200 K": -2, "298 K": -36, "600 K": -185, "1000 K": -441}, "vibrational_entropy_J_per_K_mol_atoms": {"50 K": 6.2, "100 K": 15.0, "200 K": 28.8, "298 K": 38.0, "600 K": 55.0, "1000 K": 67.6}, "isochoric_heat_capacity_J_per_K_mol_atoms": {"50 K": 8.7, "100 K": 16.8, "200 K": 22.3, "298 K": 23.7, "600 K": 24.6, "1000 K": 24.8}, "isochoric_specific_heat_at_298_K_J_per_g_K": 0.275, "mean_on_site_force_constant_N_per_m": {"Co": 162, "Te": 85, "Se": 124}, "rms_displacement_along_one_axis_at_298_K_Å": null, "rms_displacement_along_one_axis_at_0_K_Å": null, "rms_displacement_by_axis_at_298_K_Å": null}, "ground_state": {"method": "r²SCAN+rVV10", "program": "dft", "energy_above_hull_meV_per_atom": 125, "magnetic_order": "none"}, "notes_on_the_results": {"notes": ["No mode is imaginary at the wavevectors that were calculated. Between them the interpolation dips to 22i cm⁻¹ in a few modes, which is probably its own error. Calculated directly at q = (0, 1/4, 0), where it gave 22i, the lowest mode is 20 cm⁻¹. At its other dips, calculated directly, the lowest mode is 7 cm⁻¹ at q = (1/4, 0, 0).", "The mode of 6 cm⁻¹ at q = (1/2, 0, 0) is within the calculation's noise of zero, and so might be imaginary.", "The zone's boundary is listed only where a wave doubles the cell. The softest mode there has 45% of its kinetic energy on Se, 34% on Te and 20% on Co, and moves the atoms mostly along b.", "The displacements are unsettled and may be far off, and the sums at 50 to 200 K are less sure than the rest, since they rest on the longest waves, which the interpolation makes too soft.", "The dispersion's lines are in the reciprocal axes of the conventional cell, and run from Γ up to the wave that doubles the primitive cell. A point with * is interpolated, which is least sure for the lowest branches, and can make a real mode imaginary. On a superlattice under 10 Å across, a low mode with * can be off by half or more, as one was in our test of HfVGe. Here the interpolation may well make the lowest modes too soft.", "The remaining notes are on the crystal's structure and ground state.", "The crystal's relaxation began in space group P-1 with 8 atoms in the primitive cell, and ended within 0.03 Å of the higher symmetry of space group P2_1/m."]}, "run_times": {"this_property": ["r²SCAN+rVV10 single point, 106 runs: from 17 s (8 atoms, 560 k-points) to 6.3 min (16 atoms, 672 k-points) on 16 vCPUs, summing to 3.6 h.", "phonopy, phonon spectrum and thermal properties from given force constants (8 atoms): 4 s on 4 vCPUs (AMD EPYC).", "phonopy, phonon density of states from given force constants (8 atoms): 5 s on 4 vCPUs (AMD EPYC).", "phonopy, phonon dispersion from given force constants (8 atoms): 4 s on 4 vCPUs (AMD EPYC).", "Together these used 58 vCPU-hours."]}}